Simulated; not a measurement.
{"material": "amorphous Si₀.₆Sc₀.₄O₁.₈ on Si₃Ge", "family": "amorphous insulators on silicon, germanium and other cubic channels", "design": {"channel": "Si3Ge", "host": "Si", "guest": "Sc", "share": 0.4, "nitrogen": 0}, "what": "one periodic stack of amorphous Si₀.₆Sc₀.₄O₁.₈ and Si₃Ge(001), with two interfaces", "formula": "Sc18Ge24O97Si91", "method": "A stack is periodic, with two abrupt interfaces on Si₃Ge(001), and has no native oxide, interlayer, hydrogen or fixed charge. The insulator has just enough extra anions to take the electrons of the faces' cut bonds. The channel is an unstrained, ordered cell of eight atoms, and not a random alloy. The insulator was melted and quenched between the faces by the learned potential PET-MAD, with every mass set to 25 u, under restraints that keep the channel whole, its back bonds free of anions, the anions apart and the film unpolarised. Then r²SCAN relaxed it for up to about eight steps at one k-point, with the channel's inner planes held, and lined up the two sides by the potentials at their atoms. The insulator's edges are medians over 6 cells of the glass alone, which PET-MAD quenched and r²SCAN relaxed. They are from PBE0 with 1/ε∞ of exact exchange, in one snapshot of PET-MAD's zero-point and 300 K vibrations. The channel's edges are HSE06's at r²SCAN's lattice, with the valence edge raised as spin–orbit coupling raises r²SCAN's. The code is our DFT code, but for the channel's lattice and spin–orbit shift and the glass's ε∞, which are VASP's.", "check_against_measurements": {"summary": "This method failed its check, against internal photoemission from one group on 12 channels and photoemission from seven groups on silicon. Between channels, a change in the insulator's conduction edge over the channel's valence edge was 0.68 eV off (root mean square), where 0.5 was allowed and predicting no change gives 0.70. A change of insulator was 0.69 eV off for electrons, against 0.64, and 0.87 for holes, against 0.92. Without silica, both were about twice as far off as predicting no change. Against internal photoemission, the conduction edges of insulators other than silica lay 0.5 eV too low on silicon, on average, and 0.5 eV too high on germanium. Barriers for holes were 0.7 eV too high on average, and Al₂O₃'s and HfO₂'s on silicon 0.9 to 2.3 eV too high. Nine of the alloy channels weren't compared, SiGe among them. The channel's gap, which the barrier for electrons subtracts, is unchecked, as are the density, the permittivity and the bonds.", "properties": {}}, "caveats": ["The potential feels no long-range field, and it sets where the ions near the interface end up, and so the interface's dipole. Melting eight pairs again in r²SCAN moved their mean barriers by up to 0.7 eV, and the standard errors leave that out.", "A stack has a gap if r²SCAN gives it over 0.3 eV at its one k-point. The others are averaged in, and the mean is unsound if they are the majority.", "By our own rule, a cell is partly crystallised if its cations' strongest Bragg peak is over half a perfect crystal's. Glassy ones have 0.15 to 0.4 of it, and some lie between.", "The hybrid's gaps of these glasses can miss those of real films by about 2 eV either way. Silica's is 9.9 eV against a measured 8.9 (Afanas'ev and Stesmans, 2000)."], "against_photoemission": "This very pair wasn't compared. In the check's Si₀.₆Hf₀.₄O₂ on Si, the insulator's conduction edge over the channel's valence edge is 0.28 eV above one group's measured value, and the barrier for holes is 1.22 eV above one group's measured value. In the check's SiO₂ on Si, the insulator's conduction edge over the channel's valence edge is 0.11 eV below the median of 3 series of measurements (whose values span 0.2 eV), and the barrier for holes is 1.13 eV above the median of 5 series of measurements (whose values span 0.5 eV). This design may miss by another amount.", "this_stack": {"electron_barrier_ev": 1.129, "hole_barrier_ev": 5.808, "r2scan_gap_at_one_k_point_ev": 0.089}, "mean_of_all_stacks": {"electron_barrier_ev": 2.685, "hole_barrier_ev": 4.253, "percent_with_a_gap": 60.0}, "partly_crystallised": false, "strongest_bragg_peak_of_the_cations": 0.176, "mean_atom_of_the_channel_faces": {"bonds_to_insulator_anions": 2.0, "bonds_to_insulator_cations": 0.0, "bonds_along_the_face": 0.125, "share_with_under_four_bonds": 0.0}, "largest_force_left_ev_angstrom": 1.033, "quench_ps": 13.8, "structure_from_learned_potential": {"lattice_angstrom": [[10.99, 0.0, 0.0], [0.0, 10.99, 0.0], [0.0, 0.0, 33.481]], "sites_fractional": [["Si", 0.9739, 0.9734, 0.4105], ["Si", 0.2823, 0.2705, 0.4101], ["Si", 0.0311, 0.5117, 0.4057], ["Si", 0.2252, 0.7245, 0.411], ["Si", 0.5256, 0.0158, 0.4147], ["Si", 0.7336, 0.2169, 0.4085], ["Si", 0.4711, 0.4897, 0.4097], ["Si", 0.7918, 0.7481, 0.4145], ["Ge", 0.1337, 0.364, 0.3679], ["Si", 0.3872, 0.1236, 0.3714], ["Ge", 0.1217, 0.8705, 0.3707], ["Si", 0.3703, 0.6283, 0.3684], ["Ge", 0.6235, 0.3738, 0.3732], ["Si", 0.8735, 0.115, 0.3678], ["Ge", 0.6283, 0.8595, 0.3763], ["Si", 0.887, 0.6211, 0.3677], ["Si", 0.9977, 0.2453, 0.3286], ["Ge", 0.2525, 0.0016, 0.3304], ["Si", 0.0011, 0.7505, 0.3269], ["Ge", 0.2508, 0.5001, 0.3266], ["Si", 0.5015, 0.2508, 0.3287], ["Ge", 0.7442, 0.9907, 0.3287], ["Si", 0.5008, 0.7501, 0.3299], ["Ge", 0.7498, 0.4989, 0.3295], ["Si", 0.1236, 0.1264, 0.2872], ["Si", 0.3764, 0.3736, 0.2872], ["Si", 0.1236, 0.6264, 0.2872], ["Si", 0.3764, 0.8736, 0.2872], ["Si", 0.6236, 0.1264, 0.2872], ["Si", 0.8764, 0.3736, 0.2872], ["Si", 0.6236, 0.6264, 0.2872], ["Si", 0.8764, 0.8736, 0.2872], ["Si", 0.9986, 0.0014, 0.2471], ["Si", 0.2514, 0.2486, 0.2471], ["Si", 0.9986, 0.5014, 0.2471], ["Si", 0.2514, 0.7486, 0.2471], ["Si", 0.4986, 0.0014, 0.2471], ["Si", 0.7514, 0.2486, 0.2471], ["Si", 0.4986, 0.5014, 0.2471], ["Si", 0.7514, 0.7486, 0.2471], ["Ge", 0.1236, 0.3736, 0.2061], ["Si", 0.3764, 0.1264, 0.2061], ["Ge", 0.1236, 0.8736, 0.2061], ["Si", 0.3764, 0.6264, 0.2061], ["Ge", 0.6236, 0.3736, 0.2061], ["Si", 0.8764, 0.1264, 0.2061], ["Ge", 0.6236, 0.8736, 0.2061], ["Si", 0.8764, 0.6264, 0.2061], ["Si", 0.9986, 0.2486, 0.1641], ["Ge", 0.2514, 0.0014, 0.1641], ["Si", 0.9986, 0.7486, 0.1641], ["Ge", 0.2514, 0.5014, 0.1641], ["Si", 0.4986, 0.2486, 0.1641], ["Ge", 0.7514, 0.0014, 0.1641], ["Si", 0.4986, 0.7486, 0.1641], ["Ge", 0.7514, 0.5014, 0.1641], ["Si", 0.1236, 0.1264, 0.1231], ["Si", 0.3764, 0.3736, 0.1231], ["Si", 0.1236, 0.6264, 0.1231], ["Si", 0.3764, 0.8736, 0.1231], ["Si", 0.6236, 0.1264, 0.1231], ["Si", 0.8764, 0.3736, 0.1231], ["Si", 0.6236, 0.6264, 0.1231], ["Si", 0.8764, 0.8736, 0.1231], ["Si", 0.0006, 0.9979, 0.0845], ["Si", 0.2457, 0.254, 0.0802], ["Si", 0.9944, 0.5127, 0.079], ["Si", 0.2528, 0.7468, 0.0815], ["Si", 0.4905, 0.0088, 0.0837], ["Si", 0.7473, 0.2545, 0.0833], ["Si", 0.4924, 0.5062, 0.0837], ["Si", 0.7584, 0.747, 0.0847], ["Ge", 0.1161, 0.3866, 0.0346], ["Si", 0.3839, 0.1418, 0.0397], ["Ge", 0.1275, 0.877, 0.0425], ["Si", 0.377, 0.6273, 0.0382], ["Ge", 0.6202, 0.3844, 0.0443], ["Si", 0.8775, 0.1265, 0.0463], ["Ge", 0.6099, 0.8603, 0.0506], ["Si", 0.8852, 0.655, 0.0361], ["Si", 0.9824, 0.1877, 0.99], ["Ge", 0.2325, 0.0296, 0.0042], ["Si", 0.0213, 0.7815, 0.9892], ["Ge", 0.2756, 0.4812, 0.9936], ["Si", 0.494, 0.2824, 0.9977], ["Ge", 0.745, 0.9877, 0.0175], ["Si", 0.5262, 0.7335, 0.0017], ["Ge", 0.7329, 0.5322, 0.0061], ["O", 0.4878, 0.8364, 0.9696], ["O", 0.0136, 0.3313, 0.9938], ["O", 0.4368, 0.4791, 0.5233], ["O", 0.2413, 0.5137, 0.9405], ["Sc", 0.3618, 0.8753, 0.4908], ["O", 0.0622, 0.2169, 0.6107], ["O", 0.3971, 0.3242, 0.8187], ["Sc", 0.3559, 0.5853, 0.632], ["O", 0.8858, 0.1729, 0.9511], ["O", 0.7653, 0.1707, 0.738], ["O", 0.8124, 0.7029, 0.7966], ["O", 0.6808, 0.1128, 0.9072], ["Sc", 0.5729, 0.683, 0.5704], ["O", 0.9183, 0.2957, 0.6808], ["O", 0.4531, 0.7193, 0.5166], ["Sc", 0.0775, 0.9166, 0.7035], ["Sc", 0.7536, 0.9632, 0.6178], ["Si", 0.89, 0.568, 0.5746], ["O", 0.5033, 0.0666, 0.7301], ["O", 0.4266, 0.356, 0.6896], ["O", 0.1283, 0.6147, 0.4214], ["Si", 0.4621, 0.8817, 0.6021], ["Si", 0.3812, 0.8767, 0.9391], ["O", 0.9269, 0.5235, 0.6727], ["O", 0.3091, 0.151, 0.6672], ["O", 0.3881, 0.6306, 0.6913], ["Si", 0.7958, 0.0634, 0.9309], ["O", 0.5053, 0.5653, 0.4509], ["Si", 0.7126, 0.7309, 0.7608], ["Si", 0.8432, 0.7961, 0.6898], ["O", 0.0435, 0.0211, 0.6573], ["Sc", 0.4069, 0.3495, 0.5639], ["O", 0.4198, 0.1028, 0.8232], ["Si", 0.8283, 0.408, 0.6764], ["O", 0.5933, 0.6368, 0.7663], ["O", 0.3152, 0.1936, 0.559], ["O", 0.0357, 0.8335, 0.8786], ["Si", 0.1333, 0.7628, 0.8518], ["O", 0.9538, 0.5523, 0.7576], ["O", 0.4691, 0.965, 0.4559], ["O", 0.7827, 0.6688, 0.4567], ["Sc", 0.1134, 0.1405, 0.485], ["Si", 0.0011, 0.6331, 0.6473], ["Si", 0.7813, 0.5881, 0.497], ["Sc", 0.6776, 0.0139, 0.7219], ["Si", 0.3011, 0.7141, 0.7215], ["Sc", 0.1176, 0.3818, 0.6168], ["O", 0.4346, 0.9348, 0.8993], ["O", 0.5731, 0.2427, 0.9593], ["O", 0.0403, 0.2836, 0.8858], ["O", 0.2934, 0.4368, 0.6024], ["Sc", 0.8734, 0.3757, 0.9252], ["O", 0.9676, 0.5115, 0.9067], ["Si", 0.1221, 0.1685, 0.8722], ["Si", 0.9444, 0.4219, 0.7841], ["O", 0.1581, 0.0151, 0.5864], ["Sc", 0.3807, 0.0052, 0.6896], ["O", 0.9358, 0.6731, 0.6065], ["O", 0.8772, 0.8662, 0.4239], ["O", 0.1741, 0.6447, 0.7283], ["O", 0.2922, 0.2181, 0.7409], ["O", 0.7409, 0.5441, 0.5832], ["O", 0.6414, 0.6055, 0.515], ["O", 0.1037, 0.0498, 0.9005], ["O", 0.7413, 0.4167, 0.7163], ["Si", 0.8994, 0.3502, 0.4726], ["Si", 0.3929, 0.2184, 0.8543], ["O", 0.0546, 0.7168, 0.8127], ["O", 0.8779, 0.635, 0.5311], ["O", 0.9992, 0.8881, 0.9552], ["O", 0.9732, 0.4454, 0.4442], ["O", 0.5185, 0.7978, 0.8222], ["Si", 0.3379, 0.461, 0.8073], ["O", 0.5372, 0.5492, 0.6148], ["Si", 0.2742, 0.0534, 0.5584], ["O", 0.6682, 0.8678, 0.7556], ["O", 0.7904, 0.445, 0.9688], ["O", 0.3825, 0.3657, 0.9819], ["Si", 0.9419, 0.6349, 0.8001], ["O", 0.9526, 0.502, 0.8256], ["Sc", 0.452, 0.1969, 0.7703], ["O", 0.31, 0.7491, 0.9304], ["O", 0.715, 0.3432, 0.8985], ["O", 0.2051, 0.4615, 0.8244], ["Si", 0.009, 0.9408, 0.9095], ["Si", 0.2022, 0.6523, 0.9302], ["Sc", 0.0943, 0.4574, 0.8754], ["O", 0.2868, 0.9697, 0.9589], ["O", 0.264, 0.8548, 0.7048], ["O", 0.185, 0.3589, 0.6828], ["O", 0.2757, 0.781, 0.452], ["O", 0.3761, 0.3816, 0.4218], ["O", 0.4728, 0.9416, 0.6454], ["Si", 0.6453, 0.4471, 0.6054], ["Si", 0.4765, 0.6882, 0.7954], ["O", 0.9902, 0.2686, 0.498], ["Si", 0.0412, 0.0722, 0.6103], ["O", 0.8752, 0.9907, 0.8987], ["O", 0.8035, 0.4436, 0.4948], ["O", 0.1369, 0.5782, 0.6469], ["O", 0.883, 0.9194, 0.7136], ["Sc", 0.4937, 0.4774, 0.7253], ["O", 0.3526, 0.4628, 0.7586], ["O", 0.1081, 0.1161, 0.9839], ["O", 0.1029, 0.683, 0.9647], ["O", 0.8083, 0.2652, 0.4468], ["O", 0.052, 0.3507, 0.7616], ["O", 0.0554, 0.0722, 0.733], ["O", 0.6034, 0.8604, 0.5853], ["O", 0.6225, 0.6376, 0.9837], ["O", 0.6312, 0.1188, 0.4239], ["O", 0.7663, 0.8159, 0.6504], ["O", 0.5803, 0.3388, 0.5826], ["Sc", 0.9086, 0.1206, 0.6922], ["O", 0.2394, 0.012, 0.5128], ["O", 0.2273, 0.2196, 0.4508], ["O", 0.4978, 0.2464, 0.8848], ["O", 0.747, 0.0632, 0.6667], ["O", 0.8184, 0.3493, 0.7856], ["O", 0.7502, 0.9727, 0.9657], ["O", 0.9796, 0.4575, 0.5842], ["O", 0.248, 0.8372, 0.8377], ["Sc", 0.4054, 0.9186, 0.8439], ["O", 0.2656, 0.2098, 0.8768], ["Si", 0.4965, 0.5872, 0.4982], ["O", 0.1064, 0.138, 0.8249], ["O", 0.4095, 0.741, 0.6019], ["Sc", 0.1277, 0.185, 0.7707], ["Sc", 0.0999, 0.4917, 0.7149], ["Si", 0.7263, 0.308, 0.7502], ["O", 0.3769, 0.734, 0.7623], ["O", 0.7795, 0.6948, 0.7185], ["O", 0.3881, 0.9593, 0.5686], ["O", 0.1654, 0.6458, 0.882], ["O", 0.7283, 0.4004, 0.642], ["O", 0.9081, 0.0241, 0.5955], ["Si", 0.618, 0.2462, 0.9125], ["O", 0.583, 0.3238, 0.7599], ["Si", 0.3033, 0.2737, 0.6932], ["O", 0.0282, 0.0339, 0.4498], ["O", 0.986, 0.7505, 0.6778], ["O", 0.4275, 0.5723, 0.8209]]}, "structure_after_r2scan": {"lattice_angstrom": [[10.99, 0.0, 0.0], [0.0, 10.99, 0.0], [0.0, 0.0, 33.481]], "sites_fractional": [["Si", 0.9701, 0.9739, 0.4093], ["Si", 0.2781, 0.2672, 0.409], ["Si", 0.0291, 0.5138, 0.4055], ["Si", 0.2233, 0.7231, 0.41], ["Si", 0.5247, 0.0174, 0.4139], ["Si", 0.7319, 0.2155, 0.4075], ["Si", 0.4668, 0.4831, 0.4085], ["Si", 0.7906, 0.7501, 0.4123], ["Ge", 0.1289, 0.3633, 0.3683], ["Si", 0.3857, 0.1222, 0.3711], ["Ge", 0.1206, 0.8713, 0.3709], ["Si", 0.3693, 0.6263, 0.3685], ["Ge", 0.6238, 0.3736, 0.3732], ["Si", 0.8717, 0.1151, 0.3671], ["Ge", 0.625, 0.8583, 0.3766], ["Si", 0.8867, 0.6218, 0.367], ["Si", 0.9961, 0.2446, 0.328], ["Ge", 0.2518, 0.0009, 0.3298], ["Si", 0.0015, 0.751, 0.3265], ["Ge", 0.2487, 0.4982, 0.3267], ["Si", 0.5005, 0.2502, 0.3286], ["Ge", 0.7429, 0.9893, 0.3284], ["Si", 0.4992, 0.7483, 0.3295], ["Ge", 0.7497, 0.4991, 0.329], ["Si", 0.1236, 0.1264, 0.2872], ["Si", 0.3764, 0.3736, 0.2872], ["Si", 0.1236, 0.6264, 0.2872], ["Si", 0.3764, 0.8736, 0.2872], ["Si", 0.6236, 0.1264, 0.2872], ["Si", 0.8764, 0.3736, 0.2872], ["Si", 0.6236, 0.6264, 0.2872], ["Si", 0.8764, 0.8736, 0.2872], ["Si", 0.9986, 0.0014, 0.2471], ["Si", 0.2514, 0.2486, 0.2471], ["Si", 0.9986, 0.5014, 0.2471], ["Si", 0.2514, 0.7486, 0.2471], ["Si", 0.4986, 0.0014, 0.2471], ["Si", 0.7514, 0.2486, 0.2471], ["Si", 0.4986, 0.5014, 0.2471], ["Si", 0.7514, 0.7486, 0.2471], ["Ge", 0.1236, 0.3736, 0.2061], ["Si", 0.3764, 0.1264, 0.2061], ["Ge", 0.1236, 0.8736, 0.2061], ["Si", 0.3764, 0.6264, 0.2061], ["Ge", 0.6236, 0.3736, 0.2061], ["Si", 0.8764, 0.1264, 0.2061], ["Ge", 0.6236, 0.8736, 0.2061], ["Si", 0.8764, 0.6264, 0.2061], ["Si", 0.9986, 0.2486, 0.1641], ["Ge", 0.2514, 0.0014, 0.1641], ["Si", 0.9986, 0.7486, 0.1641], ["Ge", 0.2514, 0.5014, 0.1641], ["Si", 0.4986, 0.2486, 0.1641], ["Ge", 0.7514, 0.0014, 0.1641], ["Si", 0.4986, 0.7486, 0.1641], ["Ge", 0.7514, 0.5014, 0.1641], ["Si", 0.1236, 0.1264, 0.1231], ["Si", 0.3764, 0.3736, 0.1231], ["Si", 0.1236, 0.6264, 0.1231], ["Si", 0.3764, 0.8736, 0.1231], ["Si", 0.6236, 0.1264, 0.1231], ["Si", 0.8764, 0.3736, 0.1231], ["Si", 0.6236, 0.6264, 0.1231], ["Si", 0.8764, 0.8736, 0.1231], ["Si", 0.0011, 0.001, 0.0848], ["Si", 0.2479, 0.2536, 0.0814], ["Si", 0.9926, 0.5088, 0.0826], ["Si", 0.2493, 0.751, 0.0812], ["Si", 0.495, 0.0066, 0.0821], ["Si", 0.748, 0.2512, 0.0824], ["Si", 0.4938, 0.5036, 0.083], ["Si", 0.751, 0.7514, 0.0853], ["Ge", 0.1207, 0.3912, 0.04], ["Si", 0.3846, 0.1446, 0.0398], ["Ge", 0.1203, 0.8777, 0.0412], ["Si", 0.3812, 0.6359, 0.0394], ["Ge", 0.6181, 0.3779, 0.0424], ["Si", 0.8739, 0.1197, 0.0452], ["Ge", 0.6238, 0.8747, 0.0455], ["Si", 0.8813, 0.6452, 0.0426], ["Si", 0.9877, 0.1973, 0.9927], ["Ge", 0.2316, 0.034, 0.0059], ["Si", 0.9882, 0.8172, 0.9894], ["Ge", 0.2699, 0.4927, 0.9984], ["Si", 0.4816, 0.2885, 0.9956], ["Ge", 0.7966, 0.9483, 0.0102], ["Si", 0.5338, 0.7354, 0.0019], ["Ge", 0.7358, 0.5289, 0.0087], ["O", 0.4863, 0.8183, 0.965], ["O", 0.0232, 0.3386, 0.9991], ["O", 0.4462, 0.4975, 0.5314], ["O", 0.2142, 0.5313, 0.9461], ["Sc", 0.3574, 0.8788, 0.489], ["O", 0.0589, 0.2043, 0.6058], ["O", 0.3811, 0.3227, 0.811], ["Sc", 0.3289, 0.5833, 0.6279], ["O", 0.8951, 0.1965, 0.9518], ["O", 0.7535, 0.1608, 0.7314], ["O", 0.8006, 0.7045, 0.7918], ["O", 0.703, 0.1613, 0.9039], ["Sc", 0.557, 0.6654, 0.5685], ["O", 0.9127, 0.2793, 0.6696], ["O", 0.4461, 0.7234, 0.5134], ["Sc", 0.0659, 0.9047, 0.7016], ["Sc", 0.7502, 0.9495, 0.6112], ["Si", 0.8739, 0.5587, 0.5732], ["O", 0.4908, 0.065, 0.7224], ["O", 0.4076, 0.3598, 0.6913], ["O", 0.1277, 0.6138, 0.4223], ["Si", 0.455, 0.8739, 0.597], ["Si", 0.3725, 0.8763, 0.9413], ["O", 0.9384, 0.5101, 0.6683], ["O", 0.2919, 0.1623, 0.6622], ["O", 0.3652, 0.6259, 0.6891], ["Si", 0.8019, 0.0923, 0.9308], ["O", 0.4984, 0.5525, 0.4516], ["Si", 0.7035, 0.7286, 0.7554], ["Si", 0.8332, 0.7876, 0.6852], ["O", 0.0424, 0.0134, 0.6552], ["Sc", 0.3998, 0.3474, 0.5654], ["O", 0.4184, 0.1016, 0.818], ["Si", 0.8345, 0.4012, 0.6731], ["O", 0.5824, 0.6379, 0.7611], ["O", 0.317, 0.188, 0.5592], ["O", 0.0155, 0.8495, 0.8718], ["Si", 0.1151, 0.7618, 0.8522], ["O", 0.9511, 0.5431, 0.7589], ["O", 0.4677, 0.969, 0.4557], ["O", 0.7809, 0.6698, 0.4548], ["Sc", 0.1047, 0.1434, 0.4836], ["Si", 0.9987, 0.6274, 0.6434], ["Si", 0.7756, 0.5878, 0.4943], ["Sc", 0.6633, 0.0065, 0.7131], ["Si", 0.2866, 0.722, 0.7173], ["Sc", 0.0974, 0.371, 0.6173], ["O", 0.4145, 0.9167, 0.8971], ["O", 0.5466, 0.2537, 0.9532], ["O", 0.051, 0.2828, 0.882], ["O", 0.2772, 0.4245, 0.6029], ["Sc", 0.8555, 0.3852, 0.9227], ["O", 0.9744, 0.5034, 0.9064], ["Si", 0.1332, 0.1702, 0.8689], ["Si", 0.9242, 0.413, 0.7865], ["O", 0.1661, 0.004, 0.5871], ["Sc", 0.3647, 0.0127, 0.6816], ["O", 0.9173, 0.6636, 0.6052], ["O", 0.8746, 0.867, 0.424], ["O", 0.1535, 0.6657, 0.7258], ["O", 0.2774, 0.2117, 0.7377], ["O", 0.7241, 0.5336, 0.5811], ["O", 0.6379, 0.6141, 0.5123], ["O", 0.1186, 0.0492, 0.8955], ["O", 0.7705, 0.4053, 0.7169], ["Si", 0.8942, 0.3526, 0.4714], ["Si", 0.396, 0.2201, 0.848], ["O", 0.0392, 0.7024, 0.8142], ["O", 0.8699, 0.6276, 0.5302], ["O", 0.0145, 0.9071, 0.9494], ["O", 0.9681, 0.4511, 0.4446], ["O", 0.503, 0.7944, 0.8195], ["Si", 0.3154, 0.4592, 0.8057], ["O", 0.5224, 0.5431, 0.616], ["Si", 0.2726, 0.0494, 0.5559], ["O", 0.6562, 0.8642, 0.7488], ["O", 0.8032, 0.4443, 0.9716], ["O", 0.3732, 0.3798, 0.9815], ["Si", 0.9231, 0.6278, 0.8007], ["O", 0.9091, 0.4991, 0.8259], ["Sc", 0.4459, 0.191, 0.7638], ["O", 0.2741, 0.7659, 0.9397], ["O", 0.6857, 0.3926, 0.9007], ["O", 0.2, 0.4696, 0.8326], ["Si", 0.0084, 0.9556, 0.9049], ["Si", 0.1655, 0.6707, 0.9368], ["Sc", 0.1237, 0.4518, 0.8905], ["O", 0.3107, 0.9919, 0.9617], ["O", 0.2572, 0.8614, 0.7003], ["O", 0.1668, 0.3663, 0.6851], ["O", 0.2722, 0.7829, 0.451], ["O", 0.3723, 0.3768, 0.422], ["O", 0.4589, 0.9427, 0.6392], ["Si", 0.6314, 0.443, 0.6075], ["Si", 0.4668, 0.6888, 0.7905], ["O", 0.9849, 0.2745, 0.4983], ["Si", 0.0427, 0.0587, 0.6075], ["O", 0.8807, 0.0223, 0.8972], ["O", 0.7918, 0.4423, 0.4926], ["O", 0.1389, 0.5972, 0.6374], ["O", 0.87, 0.9124, 0.7086], ["Sc", 0.4593, 0.4874, 0.7257], ["O", 0.2927, 0.4654, 0.7562], ["O", 0.1122, 0.1245, 0.9835], ["O", 0.055, 0.6955, 0.967], ["O", 0.8093, 0.2626, 0.4456], ["O", 0.0415, 0.3434, 0.7679], ["O", 0.0387, 0.0604, 0.7304], ["O", 0.5959, 0.8464, 0.5823], ["O", 0.6256, 0.6319, 0.9855], ["O", 0.6316, 0.1179, 0.4246], ["O", 0.7514, 0.8091, 0.6471], ["O", 0.5676, 0.3286, 0.5875], ["Sc", 0.8989, 0.1093, 0.6869], ["O", 0.2289, 0.015, 0.5112], ["O", 0.2233, 0.2172, 0.4502], ["O", 0.5083, 0.2554, 0.8742], ["O", 0.7403, 0.0531, 0.6594], ["O", 0.8069, 0.3256, 0.7857], ["O", 0.738, 0.0098, 0.9632], ["O", 0.9627, 0.4478, 0.5841], ["O", 0.2333, 0.8272, 0.8348], ["Sc", 0.3876, 0.914, 0.8425], ["O", 0.2765, 0.2128, 0.8746], ["Si", 0.4926, 0.5917, 0.497], ["O", 0.1226, 0.1335, 0.8217], ["O", 0.3966, 0.7362, 0.5989], ["Sc", 0.1144, 0.1746, 0.7675], ["Sc", 0.1212, 0.4892, 0.7297], ["Si", 0.7221, 0.2984, 0.7467], ["O", 0.3673, 0.7344, 0.7575], ["O", 0.7725, 0.6863, 0.7144], ["O", 0.3871, 0.9522, 0.5621], ["O", 0.1454, 0.6603, 0.8872], ["O", 0.7174, 0.4108, 0.6449], ["O", 0.9117, 0.0057, 0.5927], ["Si", 0.6091, 0.2741, 0.9096], ["O", 0.5773, 0.3206, 0.7536], ["Si", 0.2845, 0.2767, 0.6916], ["O", 0.0208, 0.0356, 0.4493], ["O", 0.9748, 0.7446, 0.6736], ["O", 0.4222, 0.5612, 0.8103]]}, "definitions": "The barrier for holes is the channel's valence edge less the insulator's, and that for electrons is the insulator's conduction edge less the channel's. By our own rule, the glass's valence edge passes over one filled level for every 20 anions, which in oxides usually puts it 0.2 to 0.7 eV under the highest, and with nitrogen can put it further. Its conduction edge passes over up to as many empty levels that are spread over fewer than ten atoms.", "run_times": ["r²SCAN and HSE06 on the channel's crystal in our DFT code (8 atoms): 120 s on 16 vCPUs (Intel Xeon).", "melt, quench and vibrations of the glass with PET-MAD, 6 runs (112 atoms): 978 to 3,005 s each on 4 vCPUs (AMD EPYC, Intel Xeon).", "r²SCAN relaxation of the glass in our DFT code, 6 runs (112 atoms): 117 to 459 s each on 16 vCPUs (AMD EPYC).", "levels of the glass in our DFT code, once with HSE06 and twice with dielectric-dependent PBE0, 6 runs (112 atoms): 226 to 379 s each on 16 vCPUs (AMD EPYC, Intel Xeon).", "melt and quench of the insulator on the channel with PET-MAD, 10 runs (230 atoms): 739 to 1,577 s each on 16 vCPUs (AMD EPYC, Intel Xeon).", "r²SCAN relaxation of the stack in our DFT code, 10 runs (230 atoms): 139 to 426 s each on 16 vCPUs (AMD EPYC, Intel Xeon)."]}